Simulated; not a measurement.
{"formula": "CaUNbO6", "space_group": "P-31c", "property": "magnetic ground state among collinear orders", "method": {"name": "r²SCAN+U (U = 1 eV on uranium)", "program": "dft", "known_error": "On oxides and halides of Ce and uranium we have tested it on only two measured magnets, which are too few to give its error."}, "notes": ["The moments are spins alone, and a site's is that within a sphere whose radius is about 0.4 of its atom's shortest bond.", "The values with spin–orbit coupling rest on a further run, with no atom moved and the spins started along c. All the others leave it out. A small change in an actinide's spin doesn't show that the coupling matters little.", "The moments on uranium are the spins alone, without the orbital moment, which opposes the spin and is usually as large or larger. The real moments on uranium, and their order, may be quite different, or they may vanish.", "In our tests on UO₂, CeO₂ and CeF₃, the gap in r²SCAN+U was about 1 to 3 eV too narrow (against the measured gaps in Chen and Kaltsoyannis, J. Phys. Chem. C 126, 11426, 2022; Lukens et al., Chemical Science, 2023; and Itoh et al., Journal of Luminescence, 2009).", "With spin–orbit coupling a gap in r²SCAN+U is usually too narrow, so it needn't be nearer the real one than the gap without."], "caution": "Some of these results are doubtful; see the notes after them.", "structure": {"cell": {"a": 5.57, "c": 9.591}, "sites": [["Ca", "2b", 0, 0, 0], ["U", "2c", "1/3", "2/3", 0.25], ["Nb", "2d", "2/3", "1/3", 0.25], ["O", "12i", 0.0206, 0.3729, 0.6394]], "relaxed_in": "r²SCAN+U (U = 1 eV on uranium)", "starting_structure": "a calculated one from the Alexandria database"}, "values": {"magnetic_order": "ferromagnetic", "kind_of_order_is_decided_in_this_method": false, "net_moment_μB_per_formula_unit": 1.0, "magnetisation_T": 0.09, "site_moments_μB": {"U": 0.9}, "with_spin_orbit": {"sizes_of_spin_moments_μB": {"U": 0.83}, "net_spin_moment_μB_per_formula_unit": 0.93}, "without_it_on_the_same_k_points": {"sizes_of_spin_moments_μB": {"U": 0.9}, "net_spin_moment_μB_per_formula_unit": 1.0}, "list_of_orders": [{"order": "parallel spins", "energy_meV_per_magnetic_atom": 0}, {"order": "spins opposed in none of the U–U pairs at 5.57 Å and half at 5.77 Å", "energy_meV_per_magnetic_atom": 0.0}, {"order": "spins opposed in none of the U–U pairs at 5.57 Å and all at 5.77 Å", "energy_meV_per_magnetic_atom": 0.1}, {"order": "spins opposed in 2/3 of the U–U pairs at 5.57 Å and 1/3 at 5.77 Å", "energy_meV_per_magnetic_atom": 0.2}]}, "ground_state": {"method": "r²SCAN+U", "program": "dft", "energy_above_hull_meV_per_atom": 63}, "notes_on_the_results": {"notes": ["By their coarse meshes of k-points, the list's energies can be several meV off.", "The lowest orders that were compared lie within 1 meV per magnetic atom of each other, so in this method the crystal would order only below about 10 K, if at all, unless other pairs of spins couple more strongly.", "The magnetic order is undecided, since the lowest states are too close to rank with confidence. One of them has opposed spins and no net moment, and the values are for another.", "This is the lowest state found from seven collinear starts. The list's distances and energies, per U, are from rougher runs with fewer k-points, on the structure relaxed from parallel spins. In the rougher runs, an opposed order at +0.1 meV per U has a gap in r²SCAN+U that is 0.05 eV wider than parallel spins'. The list leaves out further states, from +0.2 up.", "The electrons with a U may settle in several states, and this is the lowest that a search found in this cell."]}}